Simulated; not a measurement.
{"formula": "MnP2O7", "space_group": "P2_1/c", "property": "Bader charges", "method": {"name": "r²SCAN+U (U = 1.7 eV on Mn), with Bader's analysis of the density", "program": "our DFT code", "known_error": "In our tests on over 100 crystals, our DFT code's and VASP's mean charges of an element differed by 0.01 e in the median, and by about 0.3 e at most, in perchlorates, where our DFT code's match a calculation with all the electrons."}, "notes": ["Sites are numbered by element in the order of the structure's list, and are given only where an element's atoms differ by 0.05 e or more.", "A Bader charge is not an oxidation state: in a salt it's usually smaller, and in an alloy it also counts how the atoms share the space.", "Our own script averages the atoms' charges, and gives any maximum of the density on a bond between two like atoms of a non-metal or metalloid to those atoms.", "The remaining notes are on the crystal's structure and ground state.", "In our tests on oxides, the gap in r²SCAN with a U missed measured ones by 0.5 eV on average, and was about as often too wide as too narrow.", "r²SCAN+U can choose the wrong magnetic order, or give one to a crystal that really has none."], "caution": "The crystal's structure or ground state is in some doubt; see the notes after the results.", "values": {"mean_charges_e": {"Mn": 2.16, "P": 3.89, "O": -1.42}, "charges_of_unlike_sites_e": {"O1": -1.39, "O2": -1.4, "O3": -1.58, "O4": -1.4, "O5": -1.4, "O6": -1.39, "O7": -1.39}, "mean_basin_volumes_Å3": {"Mn": 6.5, "P": 2.8, "O": 14.5}}, "structure": {"cell": {"a": 7.035, "b": 7.678, "c": 9.307, "beta": 113.28}, "sites": [["Mn", "2a", 0, 0, 0], ["Mn", "2d", 0.5, 0, 0.5], ["P", "4e", 0.0674, 0.1751, 0.3188], ["P", "4e", 0.3454, 0.746, 0.2074], ["O", "4e", 0.0619, 0.1782, 0.1536], ["O", "4e", 0.11, 0.1408, 0.8852], ["O", "4e", 0.1559, 0.6215, 0.1898], ["O", "4e", 0.21, 0.0362, 0.4233], ["O", "4e", 0.2629, 0.599, 0.5992], ["O", "4e", 0.4546, 0.7046, 0.8787], ["O", "4e", 0.4935, 0.6355, 0.1647]], "relaxed_in": "r²SCAN+U (U = 1.7 eV on Mn)", "starting_structure": "a calculated one from the Materials Project"}, "ground_state": {"method": "r²SCAN+U", "program": "our DFT code", "energy_above_hull_meV_per_atom": 0, "magnetic_order": "ferrimagnetic"}, "notes_on_the_results": {"notes": ["The remaining notes are on the crystal's structure and ground state.", "Its opposed Mn moments are equal, as in an antiferromagnet, and it counts as ferrimagnetic only because no symmetry relates their sites.", "In rougher runs, whose k-points may differ, another magnetic order lies only 0.8 meV per Mn above the one that is given, and has a gap in r²SCAN+U that is about 0.4 eV wider."]}, "run_times": {"this_property": ["Our DFT code, r²SCAN+U single point with Bader charges (40 atoms, 96 k-points, spin-polarised): 89 s on 16 vCPUs (AMD EPYC)."]}}